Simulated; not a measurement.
{"formula": "NiInCr4Se8", "space_group": "F-43m", "property": "band gap and magnetic moments under pressure", "method": {"name": "r²SCAN, from cells of slightly less and more volume with the shape and atoms relaxed, at 0 K", "program": "dft", "known_error": "In our tests of r²SCAN on nine mostly stiff crystals without moments, the gap's dE/d ln V was on average 1.0 eV from the measured one and its dE/dP 7 meV per GPa, though a soft crystal's error per GPa can be many times that, and those tests say nothing of a magnet's slopes."}, "notes": ["The remaining notes are on the crystal's structure and ground state.", "r²SCAN's large moments can open a gap in a chalcogenide or pnictide of Fe, Co or Ni that is really a metal, as FeSe is, though a real gap may also be over twice as wide.", "r²SCAN can choose the wrong magnetic order, or give one to a crystal that really has none."], "caution": "Some of these results are doubtful; see the notes after them.", "structure": {"cell": {"a": 10.596}, "sites": [["Ni", "4a", 0, 0, 0], ["In", "4c", 0.25, 0.25, 0.25], ["Cr", "16e", 0.6304, 0.6304, 0.6304], ["Se", "16e", 0.3895, 0.3895, 0.3895], ["Se", "16e", 0.8693, 0.8693, 0.8693]], "relaxed_in": "r²SCAN", "starting_structure": "a calculated one, made by putting other elements into a structure from the Materials Project or the Crystallography Open Database and relaxing it with the learned potential PET-OMat"}, "values": {"gap_slope_with_pressure_meV_per_GPa": 11.1, "gap_slope_with_log_volume_eV": -0.81, "least_direct_gap_slope_with_log_volume_eV": -0.7, "log_moment_slope_with_log_volume": 0.56, "hydrostatic_bulk_modulus_GPa": 72.7}, "ground_state": {"method": "r²SCAN", "program": "dft", "energy_above_hull_meV_per_atom": 0, "band_gap_eV": 0.42, "magnetic_order": "antiferromagnetic"}, "notes_on_the_results": {"notes": ["With 2% less and more volume (steps of 0.02 in ln V), and the shape and atoms relaxed, in the same magnetic order, the pressure changes by +1.51 and −1.39 GPa, which is a bulk modulus of 72.7 GPa.", "The r²SCAN gap changes by +13 meV when squeezed and by −19 meV when stretched, so dE/d ln V is −0.81 eV and dE/dP is 11.1 meV per GPa.", "The least direct gap changes by +10 meV when squeezed and by −18 meV when stretched, so its dE/d ln V is −0.70 eV and its dE/dP is 9.7 meV per GPa. The two sides differ, so that slope is rough.", "The integral of the spin density's size, which is 1.09 μB per atom, changes by −1.12% when squeezed and by +1.11% when stretched, so d ln m/d ln V is 0.56.", "A slope of under 1 eV in the volume is within the method's error, so even its sign is unsure.", "The remaining notes are on the crystal's structure and ground state.", "In its magnetic order, a distortion strains the crystal by up to 1.8% and shifts atoms by up to 0.07 Å, which is averaged out in the structure that is given."]}, "run_times": {"this_property": ["r²SCAN relaxation in a fixed cell, 7 runs (28 atoms, 64 k-points, spin-polarised): from 34 s (1 step) to 59 s (4 steps) on 16 vCPUs (AMD EPYC), summing to 5.3 min.", "r²SCAN single point with band energies, 3 runs (28 atoms, 64 k-points, bands at 22 k-points, spin-polarised): 39 to 46 s each on 16 vCPUs (AMD EPYC), summing to 2.2 min.", "Together these used 2.0 vCPU-hours."]}}